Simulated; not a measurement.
{"formula": "Cd2SiAs4", "space_group": "Pnma", "property": "point defect", "of": {"defect": "Se on As's site", "site": ["As", "4c", 0.1049, 0.25, 0.9625]}, "method": {"name": "HSE06 supercell at one k-point, with the atoms held where r²SCAN left them after a search in PBEsol, and corrected for its size", "program": "VASP 6.6.1, with our DFT code for the band gap and the permittivities, and pydefect 0.10.1 for the correction"}, "notes": ["Charges from +1 to −1 were calculated, in a supercell of 56 atoms whose images lie 10.4 Å apart. There, at one mean-value k-point, away from Γ, VASP relaxed twelve defect structures with PBEsol, and then, with r²SCAN, the best at each charge that the defect held. A relaxation stops, often at its first step in the second functional, once it is predicted to gain under 4 meV more in the first or 8 meV in the second, and that gain is counted. One that runs out of steps may have up to 50 meV left. The size correction (after Kumagai and Oba) uses a static permittivity of 15.3 to 17.7 by axis. Of three sites it is on the one that is lowest at a charge of +1, by 0.29 and 0.71 eV in PBEsol. Its other charges were started only there, and on another site its levels may differ.", "Only the nearest neighbours are listed, so longer bonds may be left out.", "A shallow level's depth isn't the hybrid's own, since the model takes its mass and permittivity from the study in r²SCAN."], "caution": "Some of these results are doubtful; see the notes after them.", "structure": {"cell": {"a": 7.279, "b": 7.362, "c": 12.652}, "sites": [["Cd", "8d", 0.0986, 0.0158, 0.13], ["Si", "4c", 0.4187, 0.25, 0.9195], ["As", "4c", 0.1049, 0.25, 0.9625], ["As", "4c", 0.1099, 0.25, 0.4264], ["As", "8d", 0.0389, -0.005, 0.673]], "relaxed_in": "r²SCAN", "starting_structure": "a guess, made by putting other elements into another crystal's structure, and relaxing or resizing it with learned potentials"}, "values": {"host_band_gap_eV": 0.77, "stable_charges": [1, 0], "further_charges_may_be_stable": true, "transition_levels": [{"charges": "+1/0", "above_valence_band_eV": 0.76, "below_conduction_band_eV": 0.02, "kind": "shallow donor"}]}, "ground_state": {"method": "r²SCAN", "program": "our DFT code", "energy_above_hull_meV_per_atom": 6, "magnetic_order": "none"}, "notes_on_the_results": {"notes": ["VASP then ran HSE06 on two of the defect's structures and on the perfect cell, with the atoms held. Those are the states that were stable in r²SCAN or might become so, and the hybrid hasn't tested any other charge. The valence-band top is the perfect cell's highest level, moved by r²SCAN's step from its k-point to the true top, and the gap of 0.8 eV is HSE06's by our DFT code.", "As the Fermi level rises through the gap, the defect's charge goes from +1 to 0. (+1/0) is shallow: no deeper state of its electron was found, and a hydrogen-like model with a calculated band mass of 0.32 free-electron masses binds it by roughly 0.016 eV. No negative state was found to be stable in the gap.", "Counting from the valence-band top, the study from r²SCAN's energies, in the same gap, has (+1/0) shallow, about 0.016 eV from the conduction-band bottom by a hydrogen-like model.", "At a charge of +1, it has 1 Si at 2.35 Å and 4 Cd at 2.87 Å, where As had 1 Si at 2.35 Å and 4 Cd at 2.73 Å.", "In HSE06 some of the charge is in a band at a charge of 0, so that state is left out.", "At a charge of −1 the extra electrons spread widely from each of the search's usual starting structures that settled in PBEsol, whose conduction band lies too low. So four distorted starting structures were relaxed again at a k-point where that band lies 0.40 eV higher. None gave a settled structure with those electrons localised in the gap. A DX centre isn't ruled out.", "These further numbers aren't settled. A state at a charge of 0 isn't counted, since some of the charge is in a band. If it is counted, then by HSE06's own states, at +1 and 0, (+1/0) lies 0.04 eV below the conduction-band bottom. The energy of so spread an electron depends on the cell. At its one k-point, the perfect crystal's lowest empty level lies 0.24 eV above the conduction-band bottom, and the electron gains up to 0.10 eV by exchange with itself.", "The remaining notes are on the crystal's structure and ground state.", "At its size, the gap in r²SCAN is typically 20 to 40% too narrow, by our tests, and can be under half the real one."], "on_the_method": {"known_error": "Twenty donors' levels were 0.13 eV from measured ones on average, but the eight deeper than 0.1 eV were 0.3 off and the worst 1.2."}}, "run_times": {"this_property": ["Our DFT code, r²SCAN single point (28 atoms, 18 k-points): 19 s on 4 vCPUs (Intel Xeon).", "Our DFT code, HSE06 single point with band energies (28 atoms, 24 k-points, bands at 4 k-points): 5.4 min on 32 vCPUs (Intel Xeon).", "Our DFT code, r²SCAN single point with band energies (28 atoms, 32 k-points, bands at 4 k-points): 17 s on 16 vCPUs (Intel Xeon).", "Our DFT code, r²SCAN DFPT Γ-point phonons, permittivity and Born charges with their ground state (28 atoms, 36 k-points, 144-point k-mesh for the density and further k-points of its own for the field's response): 10 min on 16 vCPUs (Intel Xeon).", "pydefect, finite-size charge corrections, 12 runs: 2 to 3 s each on 4 vCPUs (AMD EPYC), summing to 31 s.", "Its runs, timed or not, include those on the perfect crystal, and the semilocal search for the defect's structures."]}}